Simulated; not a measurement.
{"formula": "BaPr2CuO5", "space_group": "P4/mbm", "property": "phonon spectrum", "method": {"name": "harmonic phonons by finite displacements in r²SCAN", "program": "Our DFT code for the forces and phonopy 4.13 for the interpolation, with our own scripts for the force constants and sums", "known_error": "In our tests of r²SCAN on magnetic insulators, mostly with a U, the highest optical frequency at Γ, without any longitudinal shift, was typically 1% from the measured one and at worst 35% (17 crystals), and the entropy, which lacks the spins' part, up to 22% too low (4)."}, "notes": ["The force constants are from frozen waves at 6 distinct wavevectors, on a superlattice that is at least 11 Å across.", "The LO–TO splitting is from Born charges and ε∞ found by perturbation theory in our DFT code with PBEsol+U, on the crystal as relaxed in PBEsol+U, with a U of 7 eV on Cu, so the longitudinal modes and the highest frequency are less sure than the rest.", "The sums over the modes are given whether or not the crystal survives to each temperature, and leave out anharmonicity, thermal expansion and the spins' part.", "The sums also lack the part of the 4f electrons that are held in the core.", "An instability between the calculated wavevectors could be missed, as could a weak one to a uniform strain.", "The Debye temperature is that of a Debye spectrum with the same mean frequency, and can lie far from the usual one, which rests on the sound waves.", "The dispersion's lines are in the reciprocal axes of the conventional cell, and run from Γ up to the wave that doubles the primitive cell. A point with * is interpolated, which is least sure for the lowest branches, and can make a real mode imaginary. At ζ = 0 the longitudinal modes have their shift for that direction.", "Our tests of these vibrations against measurement had no crystal with a partly filled 4f shell in the core.", "The remaining notes are on the crystal's structure and ground state.", "Pr is calculated as trivalent, with its 4f electrons held in the core, so their moment and levels are left out. Its PAW file is pslibrary's, regenerated with an added f projector that was set by agreement with VASP.", "Pr's filled 4f level can really lie above the anions' bands, and narrow the gap greatly.", "r²SCAN can choose the wrong magnetic order, or give one to a crystal that really has none."], "caution": "The crystal's structure or ground state is in some doubt; see the notes after the results.", "structure": {"cell": {"a": 6.778, "c": 5.845}, "sites": [["Ba", "2a", 0, 0, 0], ["Pr", "4h", 0.1723, 0.6723, 0.5], ["Cu", "2d", 0, 0.5, 0], ["O", "2b", 0, 0, 0.5], ["O", "8k", 0.3616, 0.8616, 0.2396]], "relaxed_in": "r²SCAN", "starting_structure": "a calculated one from the Materials Project"}, "values": {"has_imaginary_modes": false, "highest_frequency_cm-1": 643, "optical_frequencies_at_gamma_cm-1": [84, 84, 88, 90, 90, 98, 100, 103, 118, 121, 121, 146, 146, 162, 171, 171, 175, 178, 178, 180, 193, 201, 201, 218, 230, 238, 246, 246, 249, 249, 265, 302, 324, 329, 330, 330, 337, 347, 347, 407, 414, 424, 424, 431, 431, 532, 545, 583, 583, 627, 643], "frequencies_at_zone_boundary_cm-1": {"X": [61, 61, 67, 67, 88, 88, 104, 104, 106, 106, 119, 119, 134, 134, 144, 144, 156, 156, 161, 161, 179, 179, 183, 183, 210, 210, 221, 221, 224, 224, 231, 231, 295, 295, 301, 301, 331, 331, 362, 362, 373, 373, 416, 416, 434, 434, 434, 434, 538, 538, 599, 599, 637, 637], "Z": [63, 63, 64, 64, 77, 80, 80, 98, 110, 121, 122, 122, 138, 142, 154, 154, 165, 168, 177, 177, 186, 186, 189, 195, 199, 199, 214, 232, 242, 242, 246, 255, 277, 277, 291, 326, 326, 328, 328, 369, 372, 376, 384, 404, 404, 432, 518, 518, 527, 527, 586, 604, 625, 633], "M": [70, 70, 74, 74, 100, 100, 101, 101, 104, 104, 119, 119, 121, 121, 148, 148, 162, 162, 171, 171, 176, 176, 190, 190, 195, 195, 199, 199, 214, 214, 224, 224, 295, 295, 311, 311, 334, 334, 360, 360, 373, 373, 398, 398, 433, 433, 465, 465, 539, 539, 577, 577, 643, 643], "R": [71, 71, 75, 75, 85, 85, 98, 98, 119, 119, 125, 125, 131, 131, 146, 146, 156, 156, 182, 182, 191, 191, 193, 193, 203, 203, 227, 227, 236, 236, 259, 259, 259, 259, 322, 322, 347, 347, 355, 355, 380, 380, 392, 392, 395, 395, 519, 519, 534, 534, 595, 595, 614, 614], "A": [74, 74, 81, 81, 82, 82, 96, 96, 114, 114, 121, 121, 147, 147, 164, 164, 172, 172, 175, 175, 182, 182, 183, 183, 209, 209, 218, 218, 230, 230, 235, 235, 298, 298, 319, 319, 353, 353, 361, 361, 365, 365, 378, 378, 418, 418, 505, 505, 519, 519, 607, 607, 612, 612]}, "dispersion_cm-1": {"(ζ, 0, 0)": {"ζ = 0": [0, 0, 0, 84, 84, 88, 90, 93, 98, 100, 103, 118, 121, 121, 146, 159, 162, 171, 174, 175, 178, 178, 180, 193, 201, 215, 218, 230, 238, 246, 246, 249, 265, 300, 302, 324, 329, 330, 337, 346, 347, 407, 414, 421, 424, 431, 431, 439, 532, 545, 583, 615, 627, 643], "ζ = 1/4*": [33, 39, 63, 80, 80, 87, 93, 94, 102, 108, 111, 118, 120, 130, 144, 148, 160, 161, 172, 175, 178, 183, 185, 190, 200, 211, 212, 229, 233, 235, 238, 239, 281, 294, 299, 318, 329, 335, 346, 353, 358, 396, 413, 420, 427, 433, 433, 439, 534, 543, 588, 610, 631, 641], "ζ = 1/2": [61, 61, 67, 67, 88, 88, 104, 104, 106, 106, 119, 119, 134, 134, 144, 144, 156, 156, 161, 161, 179, 179, 183, 183, 210, 210, 221, 221, 224, 224, 231, 231, 295, 295, 301, 301, 331, 331, 362, 362, 373, 373, 416, 416, 434, 434, 434, 434, 538, 538, 599, 599, 637, 637]}, "(ζ, ζ, 0)": {"ζ = 0": [0, 0, 0, 84, 84, 88, 90, 93, 98, 100, 103, 118, 121, 121, 146, 159, 162, 171, 174, 175, 178, 178, 180, 193, 201, 215, 218, 230, 238, 246, 246, 249, 265, 300, 302, 324, 329, 330, 337, 346, 347, 407, 414, 421, 424, 431, 431, 439, 532, 545, 583, 615, 627, 643], "ζ = 1/4*": [45, 49, 78, 78, 81, 87, 91, 102, 112, 114, 114, 115, 119, 130, 140, 149, 156, 160, 172, 172, 177, 189, 189, 196, 197, 200, 202, 211, 226, 226, 232, 238, 285, 297, 308, 312, 330, 335, 350, 359, 367, 390, 401, 406, 432, 435, 442, 455, 535, 542, 581, 603, 636, 643], "ζ = 1/2": [70, 70, 74, 74, 100, 100, 101, 101, 104, 104, 119, 119, 121, 121, 148, 148, 162, 162, 171, 171, 176, 176, 190, 190, 195, 195, 199, 199, 214, 214, 224, 224, 295, 295, 311, 311, 334, 334, 360, 360, 373, 373, 398, 398, 433, 433, 465, 465, 539, 539, 577, 577, 643, 643]}, "(0, 0, ζ)": {"ζ = 0": [0, 0, 0, 84, 84, 88, 90, 90, 98, 103, 118, 121, 121, 126, 146, 146, 162, 171, 171, 175, 178, 178, 180, 193, 201, 201, 221, 230, 238, 246, 246, 249, 249, 296, 302, 324, 330, 330, 337, 347, 347, 401, 407, 414, 424, 424, 431, 431, 532, 583, 583, 621, 627, 643], "ζ = 1/4*": [37, 37, 76, 76, 81, 83, 87, 87, 98, 119, 121, 121, 121, 128, 151, 151, 164, 170, 170, 177, 183, 191, 191, 194, 202, 202, 224, 229, 229, 231, 239, 270, 270, 271, 292, 327, 327, 340, 340, 350, 357, 382, 403, 408, 408, 424, 470, 470, 552, 566, 566, 623, 630, 630], "ζ = 1/2": [63, 63, 64, 64, 77, 80, 80, 98, 110, 121, 122, 122, 138, 142, 154, 154, 165, 168, 177, 177, 186, 186, 189, 195, 199, 199, 214, 232, 242, 242, 246, 255, 277, 277, 291, 326, 326, 328, 328, 369, 372, 376, 384, 404, 404, 432, 518, 518, 527, 527, 586, 604, 625, 633]}}, "density_of_states": {"bin_width_cm-1": 40, "percent_of_modes": [0, 7, 13, 12, 13, 12, 4, 4, 8, 7, 5, 2, 1, 3, 3, 4, 0]}, "mean_frequency_cm-1": 265, "mean_frequency_by_element_cm-1": {"Ba": 91, "Pr": 150, "Cu": 230, "O": 352}, "debye_temperature_of_the_mean_frequency_K": 508, "widest_gap_cm-1": 0, "zero_point_energy_meV_per_atom": 49.3, "vibrational_free_energy_meV_per_atom": {"50 K": 49, "100 K": 46, "200 K": 33, "298 K": 11, "600 K": -97, "1000 K": -297}, "vibrational_entropy_J_per_K_mol_atoms": {"50 K": 2.1, "100 K": 7.5, "200 K": 17.8, "298 K": 25.7, "600 K": 41.6, "1000 K": 54.0}, "isochoric_heat_capacity_J_per_K_mol_atoms": {"50 K": 4.7, "100 K": 11.2, "200 K": 18.3, "298 K": 21.2, "600 K": 23.9, "1000 K": 24.5}, "isochoric_specific_heat_at_298_K_J_per_g_K": 0.34, "mean_on_site_force_constant_N_per_m": {"Ba": 79, "Pr": 223, "Cu": 247, "O": 138}, "rms_displacement_along_one_axis_at_298_K_Å": {"Ba": 0.091, "Pr": 0.064, "Cu": 0.066, "O": 0.092}, "rms_displacement_along_one_axis_at_0_K_Å": {"Ba": 0.039, "Pr": 0.031, "Cu": 0.038, "O": 0.061}, "rms_displacement_by_axis_at_298_K_Å": {"Ba": {"c": 0.088, "perpendicular to c": 0.093}, "Pr": {"c": 0.07, "perpendicular to c": 0.061}, "Cu": {"c": 0.058, "perpendicular to c": 0.07}, "O": {"c": 0.087, "perpendicular to c": 0.094}}}, "ground_state": {"method": "r²SCAN", "program": "our DFT code", "energy_above_hull_meV_per_atom": 0, "magnetic_order_without_4f_moments": "ferromagnetic", "kind_of_order_is_decided_in_this_method": false}, "notes_on_the_results": {"notes": ["The optical frequencies at Γ are without the shift of the longitudinal modes, which takes none above the highest.", "The zone's boundary is listed only where a wave doubles the cell. The softest mode there has 43% of its kinetic energy on Ba, 41% on Pr and 10% on O, and moves the atoms mostly along c. Ba moves furthest.", "The spectrum has no gap wider than 6 cm⁻¹.", "The forces are those of its calculated ferromagnetic order at 0 K.", "The remaining notes are on the crystal's structure and ground state.", "The magnetic order is undecided, since the lowest states are too close to rank with confidence.", "The gap depends on the order: in r²SCAN and on the same k-points, another state, with opposed spins and no net moment, has a gap that is 0.11 eV wider.", "Without a U, the gap in r²SCAN of a compound with moments on an open d shell can be several times too narrow."]}, "run_times": {"this_property": ["Our DFT code, r²SCAN single point (18 atoms, 128 k-points, spin-polarised): 47 s on 4 vCPUs (AMD EPYC).", "Our DFT code, r²SCAN single point, 42 runs (spin-polarised): from 22 s (18 atoms, 128 k-points) to 1.7 min (36 atoms, 4×4×4 k-mesh) on 16 vCPUs, summing to 46 min.", "Our DFT code, PBEsol+U single point, 5 runs (18 atoms, spin-polarised): from 12 s (24 k-points, light settings) to 47 s (144 k-points) on 4 vCPUs (AMD EPYC), summing to 1.8 min.", "Our DFT code, PBEsol+U search for the lowest filling of the orbitals, 2 runs (18 atoms, 3×3×3 k-mesh, spin-polarised, light settings): 9 to 15 s each on 4 vCPUs (AMD EPYC).", "Our DFT code, PBEsol+U relaxation (18 atoms, 36 k-points, spin-polarised, 7 steps): 1.9 min on 4 vCPUs (AMD EPYC).", "Our DFT code, PBEsol+U single point with band energies, 2 runs (18 atoms, 144 k-points, spin-polarised): 17 s (bands at 44 k-points) and 20 s (bands at 26 k-points) on 16 vCPUs (AMD EPYC).", "Our DFT code, PBEsol+U single point with band energies (18 atoms, 144 k-points, bands at 20 k-points, spin-polarised): 52 s on 4 vCPUs (AMD EPYC).", "Our DFT code, PBEsol+U DFPT permittivity and Born charges with their ground state (18 atoms, 54 k-points, 360-point k-mesh for the field's response in a reduced basis, spin-polarised): 5.6 min on 16 vCPUs (AMD EPYC).", "phonopy, phonon spectrum and thermal properties from given force constants (18 atoms): 2 s on 4 vCPUs (AMD EPYC).", "phonopy, phonon density of states from given force constants (18 atoms): 2 s on 4 vCPUs (AMD EPYC).", "phonopy, phonon dispersion from given force constants (18 atoms): 2 s on 4 vCPUs (AMD EPYC).", "Together these used 14 vCPU-hours."]}}